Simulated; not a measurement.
{"material": "Nb₃Pb on AlN(0001)", "family": "contacts to nitride semiconductors", "design": {"semiconductor": "AlN", "face": "(0001)", "contact": "Nb3Pb"}, "name": "Nb₃Pb on AlN(0001)", "semiconductor": "AlN", "semiconductor_face": "(0001)", "contact": "Nb3Pb", "contact_structure": "relaxed from COD 1523834", "contact_space_group": "Pm-3n", "spin": "none, so any magnetic order is left out", "terminating_element": null, "segregated_element": null, "method": "Periodic cells of alternating semiconductor and contact, each with two interfaces and its own orientation of the contact, which takes the strain. The learned potential PET-MAD chose each cell's endings and arrangement. Our DFT code then relaxed all but the semiconductor's middle in r²SCAN (PAW, 480 eV). A barrier joins r²SCAN's Fermi level to the bulk's HSE06 band edges through the electrostatic potential in that middle, with spin–orbit coupling in the valence edge. It is the named face's, and the interface energy is the mean of that face's and the opposite one's. The interface energy is against the bulk semiconductor and the strained contact, whose strain energy is the learned potential's, at the chemical potentials given, which are in the middle of any range that is left free, and against the pure element for any added atoms. That with no reservoir has each cell at the potentials that favour it least, of those that the two crystals allow. A relaxation has settled once its forces are under 0.12 eV/Å and the next step promises under 0.03 eV, or once they are under 0.35 eV/Å and two steps have gained under 0.03 eV.", "check_against_measurements": {"summary": "This method failed its comparison with measurements on such contacts. Against published electron barriers of 13 contacts on GaN and AlN, it was 1.16 eV off (root mean square), though studies of n-type and p-type layers differ by more than that among themselves. Within one study, the difference between two contacts was 1.00 eV off, which is worse than the 0.42 eV of predicting none. AlGaN₂, BN, most compounds and interface energies are unchecked. That comparison came before the search was made to favour stoichiometric faces, and a rerun of most of its cases was still worse than predicting none. The calculated gaps of GaN and AlN are 3.15 and 5.61 eV, against a measured 3.43 (Liu et al., MRS Proceedings) and 6.02 (Physical Review B 82, 075208, 2010). So these values are this method's, and aren't known to be a real contact's.", "properties": {}}, "notes": ["with one cell, the barrier is that of the arrangement found, and another search could give a different one", "on this polar face the barrier is rough, as the potential's slope in the semiconductor's middle is followed in a straight line to the face", "every interface is clean and at 0 K; the search lets the outer 3 to 4 Å of each crystal mix, which for a reactive metal can take up most or all of the contact, as that may be only 11 Å thick", "the search is short and can miss the lowest arrangement, and the barriers have no image lowering or band bending", "the k-mesh is shifted to leave out the zone's centre, so states at a band's very edge aren't sampled; a negative barrier means that the Fermi level lies in the band, and its size is rough", "VASP supplied the band edges' small steps from the k-mesh to the true extrema, and the spin–orbit shift", "in choosing the cells, any more or less N than a stoichiometric face has was priced at whichever end of the semiconductor's range of chemical potentials favours it least", "the search could add or remove outer atoms, so the element that meets the contact needn't be the one that usually ends this face"], "electron_barrier_eV": 2.51, "hole_barrier_eV": 3.1, "hse06_band_gap_eV": 5.61, "interface_energy_J_per_m2": 2.14, "interface_energy_with_no_reservoir_J_per_m2": 2.15, "values_are": "means over the cells", "cells_without_a_result": 0, "barrier_standard_error_eV": 0.27, "barrier_standard_error_is": "from the 0.27 eV by which such a contact's cells usually scatter", "chemical_potentials_against_the_elements_eV": {"Al": -1.63, "N": -1.63, "Nb": 0.03, "Pb": 0.03}, "cells": [{"contact_face": "(210)", "contact_strains_percent": [3.8, 0.5], "area_angstrom2": 66.8, "formula": "Al72N72Nb36Pb11", "electron_barrier_eV": 2.51, "hole_barrier_eV": 3.1, "interface_energy_J_per_m2": 2.14, "rough_electron_barrier_at_the_opposite_face_eV": 1.89, "k_mesh": [6, 2, 1], "largest_force_eV_per_angstrom": 0.072, "relaxation_settled": true, "thickest_mixed_layer_angstrom": 0.0, "contact_atoms": 47, "contact_atoms_over_3.6_angstrom_from_the_semiconductors": 31, "structure_from_the_learned_potential": {"lattice_angstrom": [[0.0, 5.38, 0.0], [-12.424, 0.0, 0.0], [-5.153, -1.528, 36.468]], "species": ["Nb", "Nb", "Nb", "Pb", "Nb", "Nb", "Pb", "Pb", "Nb", "Nb", "Nb", "Nb", "Nb", "Nb", "N", "N", "N", "N", "N", "N", "N", "N", "Al", "Al", "Al", "Al", "Al", "Al", "Al", "Al", "N", "N", "N", "N", "N", "N", "N", "N", "Al", "Al", "Al", "Al", "Al", "Al", "Al", "Al", "N", "N", "N", "N", "N", "N", "N", "N", "Al", "Al", "Al", "Al", "Al", "Al", "Al", "Al", "N", "N", "N", "N", "N", "N", "N", "N", "Al", "Al", "Al", "Al", "Al", "Al", "Al", "Al", "N", "N", "N", "N", "N", "N", "N", "N", "Al", "Al", "Al", "Al", "Al", "Al", "Al", "Al", "N", "N", "N", "N", "N", "N", "N", "N", "Al", "Al", "Al", "Al", "Al", "Al", "Al", "Al", "N", "N", "N", "N", "N", "N", "N", "N", "Al", "Al", "Al", "Al", "Al", "Al", "Al", "Al", "N", "N", "N", "N", "N", "N", "N", "N", "Al", "Al", "Al", "Al", "Al", "Al", "Al", "Al", "N", "N", "N", "N", "N", "N", "N", "N", "Al", "Al", "Al", "Al", "Al", "Al", "Al", "Al", "Nb", "Nb", "Nb", "Nb", "Nb", "Pb", "Nb", "Pb", "Nb", "Nb", "Nb", "Pb", "Nb", "Nb", "Nb", "Pb", "Nb", "Nb", "Pb", "Nb", "Nb", "Nb", "Nb", "Pb", "Nb", "Nb", "Pb", "Nb", "Nb", "Nb", "Nb", "Pb", "Nb"], "cartesian_positions_angstrom": [[-3.081, 5.06, -14.654], [-6.562, 1.061, -14.552], [-3.109, 2.428, -14.636], [-9.492, 1.087, -14.63], [-0.133, 1.089, -14.508], [-8.263, 3.757, -13.833], [-0.703, 3.759, -13.357], [-4.592, 0.997, -12.607], [-10.637, 2.53, -12.34], [-10.774, 5.336, -12.233], [-6.078, 3.753, -12.127], [-7.917, 1.037, -12.06], [-1.625, 0.945, -12.016], [-3.209, 3.635, -11.871], [-12.385, 0.037, -10.385], [-7.704, 2.634, -10.359], [-9.358, 0.041, -10.352], [-6.307, 5.335, -10.351], [-1.63, 2.62, -10.332], [-3.014, 5.32, -10.268], [-4.654, 2.776, -10.227], [-10.865, 2.745, -10.249], [-7.843, 4.427, -9.719], [-12.417, 1.814, -9.7], [-1.458, 4.426, -9.666], [-9.316, 1.818, -9.668], [-6.185, 1.776, -9.674], [-4.691, 4.549, -9.617], [-3.142, 1.751, -9.618], [-10.875, 4.507, -9.615], [-7.784, 4.471, -7.824], [-0.002, 1.795, -7.812], [-1.526, 4.466, -7.794], [-9.312, 1.798, -7.797], [-6.207, 1.781, -7.8], [-4.665, 4.505, -7.765], [-10.872, 4.497, -7.768], [-3.112, 1.78, -7.764], [-10.872, 2.689, -7.171], [-7.762, 2.688, -7.176], [-6.233, 5.377, -7.167], [-1.548, 2.68, -7.163], [-4.666, 2.69, -7.166], [-9.312, 0.005, -7.165], [0.001, 0.01, -7.156], [-3.093, 5.368, -7.158], [-9.315, 0.002, -5.286], [-10.871, 2.689, -5.29], [-6.22, 5.378, -5.287], [-7.764, 2.69, -5.292], [-3.102, 5.373, -5.281], [-4.662, 2.688, -5.286], [0.0, 0.003, -5.281], [-1.552, 2.687, -5.284], [-10.869, 4.483, -4.672], [0.001, 1.794, -4.667], [-7.766, 4.481, -4.668], [-9.317, 1.794, -4.672], [-4.661, 4.482, -4.672], [-6.214, 1.792, -4.671], [-1.551, 4.48, -4.667], [-3.107, 1.79, -4.672], [-10.871, 4.483, -2.781], [0.0, 1.793, -2.781], [-7.765, 4.483, -2.781], [-9.318, 1.793, -2.781], [-4.659, 4.483, -2.781], [-6.212, 1.793, -2.781], [-1.553, 4.483, -2.781], [-3.106, 1.793, -2.781], [-9.318, 0.0, -2.193], [-10.871, 2.69, -2.193], [-6.212, 5.38, -2.193], [-7.765, 2.69, -2.193], [-3.106, 5.38, -2.193], [-4.659, 2.69, -2.193], [0.0, 0.0, -2.193], [-1.553, 2.69, -2.193], [-9.318, 0.0, -0.294], [-10.871, 2.69, -0.294], [-6.212, 5.38, -0.294], [-7.765, 2.69, -0.294], [-3.106, 5.38, -0.294], [-4.659, 2.69, -0.294], [0.0, 0.0, -0.294], [-1.553, 2.69, -0.294], [-10.871, 4.483, 0.294], [0.0, 1.793, 0.294], [-7.765, 4.483, 0.294], [-9.318, 1.793, 0.294], [-4.659, 4.483, 0.294], [-6.212, 1.793, 0.294], [-1.553, 4.483, 0.294], [-3.106, 1.793, 0.294], [-10.871, 4.483, 2.193], [0.0, 1.793, 2.193], [-7.765, 4.483, 2.193], [-9.318, 1.793, 2.193], [-4.659, 4.483, 2.193], [-6.212, 1.793, 2.193], [-1.553, 4.483, 2.193], [-3.106, 1.793, 2.193], [-9.318, 0.0, 2.781], [-10.871, 2.69, 2.781], [-6.212, 5.38, 2.781], [-7.765, 2.69, 2.781], [-3.106, 5.38, 2.781], [-4.659, 2.69, 2.781], [0.0, 0.0, 2.781], [-1.553, 2.69, 2.781], [-9.317, -0.006, 4.7], [-10.873, 2.687, 4.689], [-6.208, 5.38, 4.682], [-7.761, 2.687, 4.691], [-3.112, 5.384, 4.695], [-4.658, 2.698, 4.695], [-0.002, -0.002, 4.69], [-1.553, 2.691, 4.695], [-10.878, 4.477, 5.256], [-0.001, 1.79, 5.258], [-7.751, 4.482, 5.255], [-9.318, 1.795, 5.25], [-4.664, 4.49, 5.272], [-6.205, 1.787, 5.255], [-1.56, 4.488, 5.255], [-3.109, 1.799, 5.265], [-6.199, 1.778, 7.166], [-1.565, 4.495, 7.168], [-9.312, 1.794, 7.168], [-7.74, 4.481, 7.174], [-3.111, 1.811, 7.187], [-12.422, 1.785, 7.183], [-10.886, 4.466, 7.184], [-4.668, 4.502, 7.207], [-9.311, 5.365, 7.679], [-7.739, 2.678, 7.704], [-1.548, 2.707, 7.725], [-4.676, 2.702, 7.743], [-0.018, 5.371, 7.738], [-3.106, 0.019, 7.742], [-10.868, 2.67, 7.736], [-6.216, 0.018, 7.791], [-9.309, 5.341, 9.572], [-7.715, 2.652, 9.613], [-1.529, 2.717, 9.633], [-4.695, 2.726, 9.66], [-3.107, 0.052, 9.679], [-0.031, 5.351, 9.688], [-10.854, 2.642, 9.703], [-6.243, 0.03, 9.805], [-10.87, 4.476, 10.163], [-9.235, 1.738, 10.162], [-3.102, 1.872, 10.168], [-7.804, 4.408, 10.213], [-0.044, 1.766, 10.245], [-4.639, 4.509, 10.261], [-1.607, 4.468, 10.318], [-6.198, 1.866, 10.46], [-10.788, 2.584, 12.261], [-3.169, 0.393, 12.466], [-12.366, 5.195, 12.472], [-6.239, 5.142, 12.499], [-3.711, 3.123, 12.654], [-9.377, 5.25, 12.648], [-8.175, 2.536, 12.921], [-0.97, 2.383, 13.515], [-5.841, 2.138, 14.121], [-10.807, 3.671, 14.865], [-1.458, 5.005, 14.804], [-4.541, 4.859, 14.929], [-7.543, 4.915, 14.866], [-10.933, 1.021, 14.9], [-3.32, 2.17, 15.394], [-8.33, 2.244, 15.97], [-0.873, 2.254, 16.625], [-9.0, 4.941, 17.187], [-12.07, 4.945, 17.234], [-5.866, 3.548, 17.186], [-5.852, 0.906, 17.179], [-2.679, 4.928, 17.219], [-10.816, 2.257, 17.814], [-3.367, 2.24, 18.367], [-8.394, 2.235, 18.99], [-4.058, 4.935, 19.524], [-7.087, 4.926, 19.495], [-0.881, 3.576, 19.577], [-0.888, 0.919, 19.573], [-10.198, 4.922, 19.6], [-5.869, 2.239, 20.095], [-10.87, 2.224, 20.921], [-3.408, 2.277, 21.341]]}, "structure_relaxed_in_r2scan": {"lattice_angstrom": [[0.0, 5.38, 0.0], [-12.424, 0.0, 0.0], [-5.228, -1.613, 36.506]], "species": ["Nb", "Nb", "Nb", "Pb", "Nb", "Nb", "Pb", "Pb", "Nb", "Nb", "Nb", "Nb", "Nb", "Nb", "N", "N", "N", "N", "N", "N", "N", "N", "Al", "Al", "Al", "Al", "Al", "Al", "Al", "Al", "N", "N", "N", "N", "N", "N", "N", "N", "Al", "Al", "Al", "Al", "Al", "Al", "Al", "Al", "N", "N", "N", "N", "N", "N", "N", "N", "Al", "Al", "Al", "Al", "Al", "Al", "Al", "Al", "N", "N", "N", "N", "N", "N", "N", "N", "Al", "Al", "Al", "Al", "Al", "Al", "Al", "Al", "N", "N", "N", "N", "N", "N", "N", "N", "Al", "Al", "Al", "Al", "Al", "Al", "Al", "Al", "N", "N", "N", "N", "N", "N", "N", "N", "Al", "Al", "Al", "Al", "Al", "Al", "Al", "Al", "N", "N", "N", "N", "N", "N", "N", "N", "Al", "Al", "Al", "Al", "Al", "Al", "Al", "Al", "N", "N", "N", "N", "N", "N", "N", "N", "Al", "Al", "Al", "Al", "Al", "Al", "Al", "Al", "N", "N", "N", "N", "N", "N", "N", "N", "Al", "Al", "Al", "Al", "Al", "Al", "Al", "Al", "Nb", "Nb", "Nb", "Nb", "Nb", "Pb", "Nb", "Pb", "Nb", "Nb", "Nb", "Pb", "Nb", "Nb", "Nb", "Pb", "Nb", "Nb", "Pb", "Nb", "Nb", "Nb", "Nb", "Pb", "Nb", "Nb", "Pb", "Nb", "Nb", "Nb", "Nb", "Pb", "Nb"], "cartesian_positions_angstrom": [[-3.071, 5.138, -14.652], [-6.582, 1.167, -14.505], [-3.141, 2.522, -14.652], [-9.523, 1.165, -14.63], [-0.147, 1.155, -14.498], [-8.239, 3.827, -13.846], [-0.702, 3.827, -13.421], [-4.558, 1.051, -12.614], [-10.653, 2.586, -12.322], [-10.756, 5.423, -12.214], [-6.028, 3.879, -12.154], [-7.956, 1.112, -12.094], [-1.595, 0.926, -11.982], [-3.174, 3.683, -11.854], [-12.392, 0.046, -10.334], [-7.722, 2.637, -10.303], [-9.357, 0.044, -10.3], [-6.279, 5.333, -10.309], [-1.624, 2.635, -10.281], [-3.02, 5.33, -10.213], [-4.652, 2.764, -10.194], [-10.873, 2.74, -10.194], [-7.835, 4.436, -9.731], [-12.419, 1.82, -9.682], [-1.46, 4.432, -9.662], [-9.324, 1.818, -9.655], [-6.188, 1.778, -9.691], [-4.681, 4.537, -9.614], [-3.139, 1.761, -9.619], [-10.875, 4.509, -9.618], [-7.781, 4.475, -7.8], [-0.004, 1.795, -7.771], [-1.526, 4.468, -7.762], [-9.316, 1.798, -7.758], [-6.208, 1.781, -7.781], [-4.662, 4.5, -7.736], [-10.874, 4.499, -7.741], [-3.11, 1.782, -7.738], [-10.873, 2.693, -7.174], [-7.76, 2.69, -7.187], [-6.232, 5.378, -7.175], [-1.55, 2.681, -7.164], [-4.667, 2.687, -7.175], [-9.31, 0.004, -7.172], [0.002, 0.01, -7.156], [-3.092, 5.368, -7.164], [-9.315, 0.001, -5.273], [-10.872, 2.69, -5.274], [-6.22, 5.378, -5.275], [-7.762, 2.691, -5.282], [-3.1, 5.373, -5.268], [-4.662, 2.688, -5.274], [0.0, 0.003, -5.264], [-1.553, 2.688, -5.268], [-10.868, 4.484, -4.68], [0.001, 1.795, -4.674], [-7.766, 4.481, -4.678], [-9.315, 1.795, -4.683], [-4.662, 4.482, -4.683], [-6.214, 1.792, -4.68], [-1.551, 4.48, -4.674], [-3.108, 1.791, -4.68], [-10.871, 4.483, -2.781], [0.0, 1.793, -2.781], [-7.765, 4.483, -2.781], [-9.318, 1.793, -2.781], [-4.659, 4.483, -2.781], [-6.212, 1.793, -2.781], [-1.553, 4.483, -2.781], [-3.106, 1.793, -2.781], [-9.318, 0.0, -2.193], [-10.871, 2.69, -2.193], [-6.212, 5.38, -2.193], [-7.765, 2.69, -2.193], [-3.106, 5.38, -2.193], [-4.659, 2.69, -2.193], [0.0, 0.0, -2.193], [-1.553, 2.69, -2.193], [-9.318, 0.0, -0.294], [-10.871, 2.69, -0.294], [-6.212, 5.38, -0.294], [-7.765, 2.69, -0.294], [-3.106, 5.38, -0.294], [-4.659, 2.69, -0.294], [0.0, 0.0, -0.294], [-1.553, 2.69, -0.294], [-10.871, 4.483, 0.294], [0.0, 1.793, 0.294], [-7.765, 4.483, 0.294], [-9.318, 1.793, 0.294], [-4.659, 4.483, 0.294], [-6.212, 1.793, 0.294], [-1.553, 4.483, 0.294], [-3.106, 1.793, 0.294], [-10.871, 4.483, 2.193], [0.0, 1.793, 2.193], [-7.765, 4.483, 2.193], [-9.318, 1.793, 2.193], [-4.659, 4.483, 2.193], [-6.212, 1.793, 2.193], [-1.553, 4.483, 2.193], [-3.106, 1.793, 2.193], [-9.318, 0.0, 2.781], [-10.871, 2.69, 2.781], [-6.212, 5.38, 2.781], [-7.765, 2.69, 2.781], [-3.106, 5.38, 2.781], [-4.659, 2.69, 2.781], [0.0, 0.0, 2.781], [-1.553, 2.69, 2.781], [-9.316, -0.006, 4.691], [-10.87, 2.687, 4.678], [-6.21, 5.379, 4.67], [-7.762, 2.686, 4.685], [-3.112, 5.383, 4.678], [-4.662, 2.696, 4.679], [0.004, -0.0, 4.677], [-1.549, 2.69, 4.677], [-10.875, 4.475, 5.277], [0.002, 1.791, 5.275], [-7.749, 4.483, 5.276], [-9.319, 1.794, 5.272], [-4.666, 4.488, 5.284], [-6.205, 1.782, 5.274], [-1.556, 4.488, 5.261], [-3.108, 1.8, 5.268], [-6.2, 1.768, 7.169], [-1.56, 4.495, 7.148], [-9.318, 1.79, 7.174], [-7.736, 4.481, 7.179], [-3.109, 1.816, 7.158], [-12.418, 1.788, 7.178], [-10.883, 4.463, 7.185], [-4.673, 4.497, 7.189], [-9.309, 5.36, 7.726], [-7.738, 2.675, 7.736], [-1.552, 2.708, 7.75], [-4.67, 2.698, 7.77], [-0.02, 5.373, 7.766], [-3.107, 0.022, 7.744], [-10.871, 2.669, 7.791], [-6.205, 0.008, 7.848], [-9.304, 5.331, 9.597], [-7.715, 2.65, 9.61], [-1.542, 2.728, 9.626], [-4.688, 2.719, 9.652], [-3.107, 0.06, 9.622], [-0.035, 5.365, 9.675], [-10.852, 2.643, 9.735], [-6.217, 0.007, 9.844], [-10.884, 4.492, 10.209], [-9.218, 1.729, 10.206], [-3.105, 1.867, 10.243], [-7.801, 4.39, 10.274], [-0.075, 1.773, 10.301], [-4.577, 4.493, 10.323], [-1.623, 4.49, 10.342], [-6.189, 1.869, 10.46], [-10.78, 2.584, 12.289], [-3.125, 0.454, 12.666], [-12.368, 5.195, 12.584], [-6.214, 5.13, 12.572], [-3.555, 3.198, 12.796], [-9.375, 5.247, 12.728], [-8.139, 2.535, 12.962], [-0.879, 2.384, 13.718], [-5.828, 2.16, 14.187], [-10.756, 3.683, 14.93], [-1.509, 5.027, 14.878], [-4.565, 4.865, 15.03], [-7.539, 4.954, 14.946], [-10.929, 1.01, 14.972], [-3.309, 2.17, 15.471], [-8.307, 2.271, 16.05], [-0.912, 2.242, 16.738], [-9.035, 4.967, 17.249], [-12.081, 4.931, 17.306], [-5.876, 3.58, 17.302], [-5.876, 0.89, 17.27], [-2.674, 4.923, 17.316], [-10.843, 2.24, 17.835], [-3.401, 2.243, 18.436], [-8.457, 2.236, 19.094], [-4.151, 4.946, 19.552], [-7.159, 4.933, 19.557], [-0.933, 3.592, 19.65], [-0.95, 0.898, 19.627], [-10.266, 4.924, 19.681], [-5.919, 2.244, 20.106], [-10.953, 2.24, 20.938], [-3.492, 2.265, 21.389]]}}], "run_times": ["structure search with the learned potential PET-MAD (191 atoms): 1,248 s on 16 vCPUs (AMD EPYC).", "r²SCAN relaxation in our DFT code (191 atoms): 309 s on 16 vCPUs (AMD EPYC).", "r²SCAN single point in our DFT code (191 atoms): 451 s on 16 vCPUs (AMD EPYC)."]}